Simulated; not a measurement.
{"material": "amorphous SiO₂/largely crystalline HfO₂ with an oxide layer of 75% Ac and 25% Pb", "family": "dipole layers between amorphous silica and largely crystalline hafnia", "design": {"dopant": "Pb", "codopant": "Ac", "share": 75}, "added_cations_1e14_per_cm2": {"Ac": 5.44, "Pb": 1.81}, "method": "Learned potentials made this structure. NEP89 quenched the two films, and PET-MAD relaxed them, and then, with every mass set to 25 u, melted the middle of the stack at 5000 K, held it at 3200 K for 4.5 ps, cooled it to 1400 K in 9 ps and then to 100 K, and relaxed it. r²SCAN at 500 eV (PAW, Γ point, dipole correction) then relaxed it for up to 12 steps, towards 0.12 eV/Å. Atoms tagged 0 stayed where the potentials put them, and those tagged 2 moved as one body. The undoped stacks' and crystalline oxides' values were calculated beforehand in the DFT code, with the same PAW files. A threshold shift is the vacuum step of a blank, which is the same stack with a layer of HfO₂, less this stack's.", "check_against_measurements": "This method missed its check: for six elements, differences between mean shifts were 0.32 V off, where 0.25 was allowed and predicting no change gives 0.44. That supports a large change's direction, and not its size. The other quantities are unchecked. No measured shift was compared for Ac. No measured shift was compared for Pb.", "limits": "There is no silicon channel, gate metal or fixed charge, and the layer was put at the interface by hand. The potentials have no explicit long-range electrostatics. PET-MAD's energies favour large dipoles more than r²SCAN's do, so it probably exaggerates differences between layers. The slab's free faces can set its gap. The melt's height is fixed by an assumed volume for each oxide, which the added thickness mostly repeats.", "note": "This is one small glass. Its step scatters from glass to glass by 0.6 to 1.2 V, depending on the layer, so only the mean of many is a prediction. A state's shares are as the DFT code divides it among the atoms, and another division would give other shares.", "zero_of_the_shifts": "The blank only adds HfO₂ to HfO₂, which should shift nothing, yet its vacuum step lies 0.26 ± 0.05 V from that of the stack with no layer, for an unknown cause. So the zero of these shifts is unsure by about that much, and those from the blank were mostly more negative than the measured ones.", "threshold_shift_of_all_cells_V": {"mean": -0.815, "standard_error": 0.072, "cells": 127, "mean_from_the_stack_with_no_layer": -0.549}, "r2SCAN": {"vacuum_step_hafnia_less_silica_eV": -0.692, "slab_gap_eV": 3.693, "highest_filled_state_shares": {"Si": 0.0, "O": 0.94, "Hf": 0.03, "Pb": 0.0, "Ac": 0.02}, "lowest_empty_state_shares": {"Si": 0.03, "O": 0.45, "Hf": 0.06, "Pb": 0.43, "Ac": 0.03}, "threshold_shift_V": -1.091, "largest_force_left_eV_per_angstrom": 0.314, "dopants": {"Ac": {"effective_coordination_number": 6.18, "oxygen_bond_angstrom": 2.557, "share_of_its_oxygens_on_Si": 0.59, "share_of_its_oxygens_on_Hf": 0.44}, "Pb": {"effective_coordination_number": 3.32, "oxygen_bond_angstrom": 2.334, "share_of_its_oxygens_on_Si": 0.83, "share_of_its_oxygens_on_Hf": 0.17}}, "Si_O_Si_bridges": 41, "oxygens_on_one_Si": 14, "O_O_bonds": 0}, "structure_from_the_learned_potentials": {"cell_angstrom": [10.5, 10.5, 30.0], "elements": "Si Si Si O O Si O Si O O O O O Si O Si O Si O O O Si O O Si O O O O O Si Si Si O Si Si O Si O O O O Si O Si O O O O O Si Si O O O Si Si O O O Si O O Si O O O O O O O O O O Hf O Hf Hf Hf O O Hf O O O O O O Hf Hf O Hf Hf O O Hf Hf O O Hf Hf Hf O O O Hf O Hf O Hf Hf O O O O O Hf O O Hf O O O O O O O O O O Hf O O O O O Hf O O Hf O O O Hf Pb Ac Ac O O Pb O Ac O O O O O O Ac Ac O Ac O", "tags": "0111111110000101010111011111001000110011111001111100000000010000100101112111222211211221122121221212212121112212111211221111212112112221212222211111111111111111111", "positions_angstrom": [[6.223, 4.49, 6.703], [6.141, 4.266, 9.8], [8.521, 2.616, 10.849], [2.75, 2.655, 11.871], [5.923, 6.566, 13.402], [0.444, 5.687, 11.202], [0.687, 5.133, 9.687], [6.057, 6.037, 14.927], [4.834, 6.22, 15.998], [4.187, 0.811, 6.052], [7.568, 8.087, 6.154], [6.368, 3.982, 8.23], [7.666, 4.291, 5.955], [0.368, 9.754, 14.822], [9.73, 7.758, 7.635], [4.31, 2.441, 11.498], [4.166, 2.169, 8.246], [4.815, 3.391, 14.29], [9.373, 4.705, 7.889], [7.358, 3.745, 10.69], [9.539, 9.724, 13.856], [2.75, 9.288, 12.923], [4.89, 8.663, 6.507], [6.76, 9.254, 13.324], [5.768, 9.435, 12.065], [7.96, 7.369, 10.836], [5.486, 8.116, 11.101], [6.714, 10.25, 10.997], [3.679, 10.112, 8.346], [10.27, 10.38, 7.362], [7.405, 0.06, 9.541], [9.988, 9.17, 8.376], [6.169, 7.696, 6.963], [6.127, 0.39, 8.528], [6.583, 7.34, 10.089], [2.153, 3.72, 12.949], [9.416, 6.224, 5.605], [9.2, 7.764, 6.1], [8.755, 2.285, 12.397], [9.703, 5.351, 12.195], [4.295, 9.873, 12.637], [0.462, 7.323, 11.117], [1.612, 8.292, 10.332], [8.571, 9.499, 9.053], [10.389, 3.931, 8.902], [5.893, 5.848, 10.072], [8.165, 1.434, 9.824], [9.873, 3.182, 10.218], [2.848, 7.326, 10.112], [4.341, 2.625, 15.605], [9.216, 4.729, 6.259], [3.746, 9.859, 6.726], [6.428, 7.874, 8.586], [5.076, 3.48, 6.097], [2.205, 9.547, 6.185], [0.645, 10.102, 6.029], [0.906, 2.618, 6.36], [0.977, 9.071, 8.996], [0.717, 1.18, 5.557], [4.789, 3.714, 10.58], [3.995, 2.358, 6.626], [5.842, 6.102, 6.664], [2.51, 2.918, 6.234], [4.596, 0.791, 9.008], [4.46, 1.112, 10.59], [0.59, 2.769, 7.98], [10.373, 3.712, 5.683], [1.974, 9.401, 11.49], [10.183, 8.895, 5.334], [1.84, 10.125, 14.02], [5.128, 2.468, 12.929], [1.725, 5.058, 12.084], [9.853, 4.567, 22.844], [1.094, 5.927, 20.844], [8.3, 1.711, 17.874], [9.798, 3.227, 18.578], [1.104, 0.432, 23.137], [6.353, 8.341, 24.234], [2.849, 3.094, 24.236], [6.353, 9.814, 22.844], [3.508, 4.302, 13.733], [9.947, 2.069, 20.527], [6.352, 1.842, 22.651], [1.058, 0.657, 20.984], [9.834, 0.715, 18.985], [4.601, 1.798, 24.609], [1.103, 1.802, 24.609], [4.497, 5.944, 21.08], [6.297, 2.582, 20.711], [9.853, 3.096, 24.236], [2.854, 9.817, 22.85], [9.89, 7.167, 20.497], [6.35, 3.093, 24.236], [9.922, 8.489, 18.877], [1.103, 7.05, 24.61], [9.856, 8.345, 24.238], [4.076, 9.56, 18.523], [2.853, 1.845, 22.651], [2.419, 8.359, 18.736], [4.602, 0.431, 23.136], [4.6, 5.679, 23.129], [0.88, 9.742, 19.45], [6.356, 7.091, 22.647], [4.741, 8.254, 20.102], [8.099, 1.798, 24.607], [6.565, 9.992, 20.308], [4.865, 0.524, 20.916], [2.732, 2.036, 20.341], [8.104, 7.048, 24.603], [1.102, 5.684, 23.133], [6.307, 6.692, 20.445], [1.099, 4.245, 24.662], [6.73, 1.406, 19.113], [1.128, 3.213, 20.495], [1.358, 5.201, 16.833], [4.601, 4.239, 24.657], [8.235, 4.65, 19.067], [6.982, 6.4, 18.497], [9.859, 1.847, 22.652], [2.854, 8.343, 24.236], [6.116, 9.53, 18.348], [6.306, 4.51, 19.885], [2.943, 5.754, 18.904], [4.398, 3.042, 20.226], [8.101, 4.24, 24.658], [8.046, 0.608, 21.093], [9.855, 9.817, 22.849], [1.059, 8.443, 20.899], [7.65, 8.321, 20.397], [6.352, 4.564, 22.844], [2.854, 7.078, 20.472], [8.219, 5.899, 20.979], [4.604, 7.046, 24.603], [2.852, 7.094, 22.649], [9.863, 7.096, 22.65], [0.324, 0.418, 15.933], [8.102, 5.679, 23.131], [2.658, 0.488, 18.933], [2.85, 4.567, 22.847], [8.102, 0.429, 23.136], [4.605, 9.488, 24.661], [8.101, 9.489, 24.662], [1.105, 9.493, 24.666], [1.169, 4.636, 18.702], [9.44, 3.819, 13.882], [2.447, 7.2, 16.208], [2.374, 1.418, 16.399], [7.485, 6.676, 15.42], [2.919, 7.784, 13.492], [7.792, 0.656, 14.21], [6.066, 4.351, 14.671], [8.48, 7.487, 13.099], [2.522, 3.031, 18.313], [0.426, 8.267, 15.468], [9.885, 5.85, 18.899], [7.997, 0.347, 16.521], [8.275, 3.222, 20.62], [3.557, 9.69, 16.656], [4.79, 4.336, 17.949], [8.007, 8.303, 17.347], [1.067, 3.144, 13.936], [3.989, 6.278, 11.901], [7.396, 3.503, 17.562]]}, "structure_after_r2SCAN": {"cell_angstrom": [10.5, 10.5, 30.0], "elements": "Si Si Si O O Si O Si O O O O O Si O Si O Si O O O Si O O Si O O O O O Si Si Si O Si Si O Si O O O O Si O Si O O O O O Si Si O O O Si Si O O O Si O O Si O O O O O O O O O O Hf O Hf Hf Hf O O Hf O O O O O O Hf Hf O Hf Hf O O Hf Hf O O Hf Hf Hf O O O Hf O Hf O Hf Hf O O O O O Hf O O Hf O O O O O O O O O O Hf O O O O O Hf O O Hf O O O Hf Pb Ac Ac O O Pb O Ac O O O O O O Ac Ac O Ac O", "tags": "0111111110000101010111011111001000110011111001111100000000010000100101112111222211211221122121221212212121112212111211221111212112112221212222211111111111111111111", "positions_angstrom": [[6.223, 4.49, 6.703], [6.181, 4.236, 9.796], [8.536, 2.594, 10.877], [2.792, 2.579, 11.818], [5.907, 6.396, 13.148], [0.516, 5.612, 11.199], [0.753, 5.088, 9.668], [6.277, 5.885, 14.61], [5.17, 6.085, 15.792], [4.187, 0.811, 6.052], [7.568, 8.087, 6.154], [6.368, 3.982, 8.23], [7.666, 4.291, 5.955], [0.364, 9.788, 14.566], [9.73, 7.758, 7.635], [4.334, 2.396, 11.406], [4.166, 2.169, 8.246], [5.016, 3.263, 14.082], [9.373, 4.705, 7.889], [7.364, 3.716, 10.712], [9.699, 9.91, 13.436], [2.834, 9.196, 12.818], [4.89, 8.663, 6.507], [6.846, 9.08, 13.244], [5.826, 9.326, 12.03], [8.065, 7.332, 10.706], [5.532, 8.065, 11.02], [6.729, 10.227, 10.994], [3.679, 10.112, 8.346], [10.27, 10.38, 7.362], [7.404, 0.061, 9.546], [9.988, 9.17, 8.376], [6.169, 7.696, 6.963], [6.127, 0.39, 8.528], [6.654, 7.299, 10.056], [2.236, 3.624, 12.938], [9.416, 6.224, 5.605], [9.2, 7.764, 6.1], [8.778, 2.245, 12.407], [9.768, 5.299, 12.164], [4.371, 9.798, 12.615], [0.582, 7.256, 11.103], [1.679, 8.255, 10.258], [8.571, 9.499, 9.053], [10.389, 3.931, 8.902], [5.967, 5.816, 10.007], [8.164, 1.432, 9.826], [9.861, 3.186, 10.205], [2.896, 7.316, 9.918], [4.661, 2.386, 15.359], [9.216, 4.729, 6.259], [3.746, 9.859, 6.726], [6.428, 7.874, 8.586], [5.076, 3.48, 6.097], [2.205, 9.547, 6.185], [0.645, 10.102, 6.029], [0.906, 2.618, 6.36], [0.977, 9.071, 8.996], [0.717, 1.18, 5.557], [4.79, 3.681, 10.493], [3.995, 2.358, 6.626], [5.842, 6.102, 6.664], [2.51, 2.918, 6.234], [4.596, 0.791, 9.008], [4.447, 1.039, 10.569], [0.59, 2.769, 7.98], [10.373, 3.712, 5.683], [2.061, 9.373, 11.395], [10.183, 8.895, 5.334], [1.944, 10.032, 13.926], [5.271, 2.356, 12.734], [1.784, 4.968, 12.089], [10.58, 3.981, 22.285], [1.776, 5.364, 20.277], [9.24, 1.041, 17.172], [10.656, 2.677, 18.122], [1.831, -0.154, 22.578], [7.08, 7.754, 23.675], [3.576, 2.508, 23.677], [7.08, 9.228, 22.286], [3.667, 4.179, 13.638], [10.687, 1.532, 19.996], [7.079, 1.256, 22.092], [1.795, 0.111, 20.478], [10.608, 0.132, 18.482], [5.328, 1.211, 24.05], [1.829, 1.216, 24.05], [5.235, 5.352, 20.5], [7.085, 1.951, 20.114], [10.579, 2.51, 23.677], [3.581, 9.231, 22.291], [10.592, 6.608, 19.961], [7.076, 2.507, 23.677], [10.721, 7.923, 18.386], [1.829, 6.464, 24.051], [10.582, 7.759, 23.679], [4.728, 9.054, 17.894], [3.58, 1.258, 22.092], [3.108, 7.852, 18.217], [5.329, -0.156, 22.577], [5.327, 5.093, 22.57], [1.631, 9.185, 19.001], [7.082, 6.505, 22.088], [5.431, 7.685, 19.537], [8.825, 1.212, 24.048], [7.255, 9.434, 19.694], [5.608, -0.058, 20.354], [3.457, 1.526, 19.852], [8.83, 6.461, 24.044], [1.828, 5.098, 22.574], [7.043, 6.096, 19.865], [1.825, 3.658, 24.104], [7.612, 0.833, 18.512], [1.844, 2.679, 20.113], [1.91, 4.729, 16.438], [5.328, 3.652, 24.098], [8.951, 4.008, 18.457], [7.631, 5.733, 17.93], [10.585, 1.26, 22.094], [3.58, 7.757, 23.677], [6.727, 9.011, 17.775], [7.069, 3.839, 19.282], [3.582, 5.282, 18.403], [5.156, 2.454, 19.746], [8.828, 3.654, 24.1], [8.742, 0.023, 20.549], [10.582, 9.231, 22.29], [1.809, 7.878, 20.434], [8.349, 7.744, 19.711], [7.078, 3.978, 22.285], [3.614, 6.575, 19.937], [8.913, 5.346, 20.447], [5.331, 6.459, 24.044], [3.578, 6.508, 22.09], [10.59, 6.51, 22.091], [0.364, 0.509, 15.666], [8.828, 5.093, 22.573], [3.373, -0.017, 18.441], [3.576, 3.98, 22.288], [8.829, -0.157, 22.577], [5.331, 8.901, 24.102], [8.828, 8.903, 24.103], [1.832, 8.906, 24.107], [1.811, 4.142, 18.314], [9.507, 3.742, 13.959], [2.722, 6.854, 15.809], [2.757, 1.04, 16.051], [7.799, 6.395, 14.934], [2.946, 7.659, 13.292], [7.728, 0.535, 14.068], [6.286, 4.188, 14.457], [8.822, 7.557, 12.906], [3.191, 2.561, 17.936], [0.326, 8.263, 15.158], [10.499, 5.317, 18.371], [8.457, -0.37, 16.052], [9.038, 2.68, 20.105], [4.024, 9.278, 16.109], [5.363, 3.934, 17.511], [8.721, 7.728, 16.914], [1.189, 3.011, 13.923], [4.03, 6.141, 11.663], [8.413, 2.862, 16.834]]}, "run_times": ["melt and quench of 2 cells with the learned potential PET-MAD, 64 runs (163 atoms): 2,033 to 6,212 s each on 4 vCPUs (AMD EPYC, Intel Xeon).", "r²SCAN relaxation, 128 runs (163 atoms): 341 to 1,994 s each on 16 vCPUs (AMD EPYC, Intel Xeon).", "HSE06 single point, 4 runs (163 atoms): 802 to 1,280 s each on 16 vCPUs (AMD EPYC, Intel Xeon)."]}